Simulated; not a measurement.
{"formula": "Pd8CuIn2", "space_group": "C2/m", "property": "Bader charges", "method": {"name": "r²SCAN, with Bader's analysis of the density", "program": "our DFT code", "known_error": "In our tests on over 100 crystals, our DFT code's and VASP's mean charges of an element differed by 0.01 e in the median, and by about 0.3 e at most, in perchlorates, where our DFT code's match a calculation with all the electrons."}, "notes": ["Sites are numbered by element in the order of the structure's list, and are given only where an element's atoms differ by 0.05 e or more.", "A Bader charge is not an oxidation state: in a salt it's usually smaller, and in an alloy it also counts how the atoms share the space.", "Our own script averages the atoms' charges, and gives any maximum of the density on a bond between two like atoms of a non-metal or metalloid to those atoms.", "Electrons between the atoms, as in an electride, count as an atom's unless the density has a maximum there."], "values": {"mean_charges_e": {"Pd": -0.23, "Cu": 0.27, "In": 0.8}, "charges_of_unlike_sites_e": {"Pd1": -0.25, "Pd2": -0.26, "Pd3": -0.26, "Pd4": -0.16}, "mean_basin_volumes_Å3": {"Pd": 16.2, "Cu": 11.9, "In": 14.6}}, "structure": {"cell": {"a": 13.966, "b": 4.094, "c": 6.24, "beta": 106.98}, "sites": [["Pd", "4i", 0.093, 0, 0.4468], ["Pd", "4i", 0.1719, 0, 0.91], ["Pd", "4i", 0.3592, 0, 0.8141], ["Pd", "4i", 0.462, 0, 0.2687], ["Cu", "2a", 0, 0, 0], ["In", "4i", 0.2801, 0, 0.3419]], "relaxed_in": "r²SCAN", "starting_structure": "a calculated one from the Alexandria database"}, "ground_state": {"method": "r²SCAN", "program": "our DFT code", "energy_above_hull_meV_per_atom": 62, "magnetic_order": "none"}, "run_times": {"this_property": ["Our DFT code, r²SCAN single point with Bader charges (11 atoms, 576 k-points): 35 s on 16 vCPUs (Intel Xeon)."]}}